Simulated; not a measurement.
{"formula": "FePd6Au2", "space_group": "C2/m", "property": "Mössbauer parameters", "of": {"nucleus": "197Au"}, "method": {"name": "r²SCAN", "program": "dft", "known_error": "Those of linear gold(I) were 11 to 38% too small, and those of square-planar gold(III) up to 1.9 mm/s off, most of all where the measured one is near zero. These runs use the DFT code's usual PAW data, as the ground state did."}, "notes": ["The hyperfine field rests on the calculated magnetic order, leaves out its orbital and dipolar parts, which can be as large, and isn't given as a value. It has hardly been tested at this nucleus, and may be several times off.", "Spin–orbit coupling is left out, which can move the gradients at and beside Au. In our tests it moved some heavy elements' by next to nothing, and Bi's in Bi₂Se₃ by over half.", "The gradients are those of the magnetic state, whose order, uneven filling of the orbitals or slight distortion can give a site a gradient or an asymmetry that the structure's symmetry forbids.", "The remaining notes are on the crystal's structure and ground state.", "r²SCAN puts the magnetic metals Cr, Fe and Co too low in energy beside many of their compounds, so one that has been made can seem unstable, most of all where that element is among its competing phases.", "r²SCAN can give a metal moments that are too large, or that the real one lacks, and can choose the wrong order."], "structure": {"cell": {"a": 8.744, "b": 3.96, "c": 8.309, "beta": 107.43}, "sites": [["Fe", "2a", 0, 0, 0], ["Pd", "4i", 0.0005, 0, 0.6722], ["Pd", "4i", 0.3346, 0, 0.1074], ["Pd", "4i", 0.335, 0, 0.4446], ["Au", "4i", 0.3343, 0, 0.7793]], "relaxed_in": "r²SCAN", "starting_structure": "a calculated one from the Alexandria database"}, "values": {"sites": {"Au": {"isomer_shift_mm_per_s": null, "quadrupole_splitting_mm_per_s": -0.62, "Vzz_1e21_V_per_m2": -5.82, "asymmetry": 0.16, "Vzz_axis": "at 41° to its shortest bond (to Pd)", "contact_hyperfine_field_T": null}}}, "ground_state": {"method": "r²SCAN", "program": "dft", "energy_above_hull_meV_per_atom": 19, "magnetic_order": "ferromagnetic"}, "notes_on_the_results": {"notes": ["The parameters are for atoms at rest. Velocities are for the γ ray of 77.3 keV. The splitting has the sign of eQVzz, for the ground level's tabulated quadrupole moment Q of +547 mb (Stone, IAEA, INDC(NDS)-0833, 2021).", "At Au the isomer shift comes out as +1.87 mm/s.", "At Au the calculation gives a contact hyperfine field of −38.7 T, counted as positive along the crystal's net spin moment.", "By Löwdin's projections in the DFT code, Au's d orbitals hold 9.70 electrons, and dxy + dx²−y² − (dxz + dyz)/2 − dz² is −0.01, with z along the axis of Vzz. These counts move charge from anions to cations, so they compare only between sites with like neighbours, and to about 0.03 electron. A positive imbalance makes Vzz more positive, but uneven p orbitals, which aren't counted, often outweigh it.", "The isomer shift is against a source in Pt, from the density at the nucleus by a straight line that is fitted to the measured shifts of 12 sites. It misses those by nearly a fifth of their range, so the shift isn't given as a value."]}, "run_times": {"this_property": ["r²SCAN single point with electric field gradients (9 atoms, 3,072 k-points, spin-polarised): 5.0 min on 16 vCPUs (Intel Xeon).", "r²SCAN single point with electric field gradients on a coarser k-mesh as a check (9 atoms, 1,512 k-points, spin-polarised): 2.3 min on 16 vCPUs (Intel Xeon).", "r²SCAN single point (9 atoms, 784 k-points, spin-polarised): 71 s on 16 vCPUs (AMD EPYC).", "Together these used 2.3 vCPU-hours."]}}